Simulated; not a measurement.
{"formula": "LaRuPdSi2", "space_group": "I-4m2", "property": "Mössbauer parameters", "of": {"nucleus": "99Ru"}, "method": {"name": "r²SCAN", "program": "dft", "known_error": "In our tests its isomer shifts missed 11 measured ones by 0.06 mm/s on average, of a range of 1.9."}, "notes": ["The parameters are for atoms at rest. Velocities are for the γ ray of 89.4 keV. The coupling is eQVzz, for the excited level's tabulated quadrupole moment Q of +231 mb (Stone, IAEA, INDC(NDS)-0833, 2021).", "The isomer shift is against Ru metal, from the density at the nucleus by a straight line that is fitted to the measured shifts of 11 sites. Four of those are complex ions, which we calculated in salts of our own choice. We haven't compared this nucleus's calculated couplings with measured ones."], "values": {"sites": {"Ru": {"isomer_shift_mm_per_s": -0.37, "quadrupole_coupling_mm_per_s": -0.4, "Vzz_1e21_V_per_m2": -5.22, "asymmetry": 0, "Vzz_axis": "along c"}}}, "structure": {"cell": {"a": 4.143, "c": 10.418}, "sites": [["La", "2a", 0, 0, 0], ["Ru", "2c", 0, 0.5, 0.25], ["Pd", "2d", 0, 0.5, 0.75], ["Si", "4e", 0, 0, 0.3719]], "relaxed_in": "r²SCAN", "starting_structure": "a calculated one from the Open Quantum Materials Database"}, "ground_state": {"method": "r²SCAN", "program": "dft", "energy_above_hull_meV_per_atom": 44, "magnetic_order": "none"}, "notes_on_the_results": {"notes": ["By Löwdin's projections, Ru's d orbitals hold 7.49 electrons, and dxy + dx²−y² − (dxz + dyz)/2 − dz² is −0.12, with z along the axis of Vzz. These counts move charge from anions to cations, so they compare only between sites with like neighbours, and to about 0.03 electron. A positive imbalance makes Vzz more positive, but uneven p orbitals, which aren't counted, often outweigh it."]}, "run_times": {"this_property": ["r²SCAN single point with electric field gradients, 2 runs (5 atoms): 18 s (2,025 k-points) and 40 s (4,608 k-points) on 4 vCPUs (AMD EPYC).", "r²SCAN single point (5 atoms, 972 k-points): 18 s on 4 vCPUs (AMD EPYC).", "Together these used 5.1 vCPU-minutes."]}}